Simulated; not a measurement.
{"formula": "Zn3In4", "space_group": "P6/mmm", "property": "relaxed structure and formation energy", "method": {"name": "r²SCAN", "program": "dft", "known_error": "On alloys and other crystals with few anions or none in our tests, it missed measured formation enthalpies by 0.05 eV per atom and volumes by 1.5% on average. Its competing phases and elements may have used any of our builds. Put on one zero, their energies agreed within 0.13 meV per atom in nine of ten, but about one magnetic run in fifty ended in another state."}, "notes": ["A learned potential took the relaxation's first steps, and DFT finished it. No distortion of lower symmetry was looked for, except any that an order of spins or orbitals brings, so the crystal may be unstable against one.", "The hull is built from a list of measured and predicted phases of these elements, in the same method. Most of those were relaxed by a learned potential and then loosely by DFT, which in a few left the potential's cell as it was.", "The states at the Fermi level are averaged over about 0.1 eV.", "A label such as In1 counts that element's sites, in the structure's order.", "The formation energy is relative to hcp Zn and tetragonal In.", "Our list of phases has no other structure of this formula, so none was compared."], "values": {"formation_energy_eV_per_atom": 0.067, "energy_above_hull_meV_per_atom": 76, "cohesive_energy_eV_per_atom": 1.93, "band_gap_eV": 0.0, "states_at_fermi_level_per_eV_per_atom": 0.34, "unenhanced_sommerfeld_coefficient_mJ_per_K2_per_mol_of_atoms": 0.8, "density_g_per_cm3": 7.23, "volume_Å3_per_atom": 21.52, "magnetic_order": "none", "dimensions_of_bonding": 3, "is_polar": false, "nearest_neighbours_Å": {"Zn–Zn": 2.58, "In–In": 2.98, "Zn–In": 3.05}, "neighbours": {"Zn": "4 Zn at 2.58 Å and 4 In at 3.05 Å", "In1": "9 In (3 at 2.98 and 6 at 3.40 Å)", "In2": "6 Zn at 3.05 Å and 8 In (1 at 3.23, 1 at 3.28 and 6 at 3.40 Å)"}, "lowest_mixture_of_other_formulas": [{"formula": "ZnIn2", "space_group": "Fm-3m", "share_of_atoms": 0.857, "formation_energy_eV_per_atom": -0.011, "structure_is_from": "Alexandria"}, {"formula": "Zn", "share_of_atoms": 0.143}], "energy_above_that_mixture_meV_per_atom": 76}, "structure": {"cell": {"a": 5.168, "c": 6.512}, "sites": [["Zn", "3f", 0.5, 0, 0], ["In", "2d", "1/3", "2/3", 0.5], ["In", "2e", 0, 0, 0.2483]], "relaxed_in": "r²SCAN", "before_relaxation": {"source": "a calculated one from the Alexandria database", "space_group": "P6/mmm", "cell": {"a": 5.279, "c": 6.464}, "sites": [["Zn", "3f", 0.5, 0, 0], ["In", "2d", "1/3", "2/3", 0.5], ["In", "2e", 0, 0, 0.2514]]}}, "notes_on_the_results": {"notes": ["No lower state came from starting with parallel spins."]}, "run_times": {"relaxation_and_ground_state": ["The learned potential PET-MAD, first guess at the structure, which DFT may not use (7 atoms): 13 s on 4 vCPUs (AMD EPYC).", "r²SCAN single point, 4 runs (7 atoms): from 7 s (100 k-points, spin-polarised) to 8 s (294 k-points, spin-polarised, light settings) on 4 vCPUs (AMD EPYC), summing to 31 s.", "r²SCAN relaxation (7 atoms, 294 k-points, 10 steps): 23 s on 4 vCPUs (AMD EPYC).", "r²SCAN relaxation (7 atoms, 800 k-points, 9 steps): 15 s on 16 vCPUs (AMD EPYC).", "r²SCAN single point with band energies (7 atoms, 384 k-points, bands at 146 k-points): 11 s on 4 vCPUs (AMD EPYC).", "Together these used 9.2 vCPU-minutes."]}}